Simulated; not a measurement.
{"formula": "CsPb(CO3)F", "space_group": "P-6m2", "property": "infrared spectrum", "method": {"name": "r²SCAN, from the harmonic vibrations at Γ and the Born charges", "program": "dft", "known_error": "In our tests of r²SCAN on 200 measured infrared and Raman lines of 41 crystals, half of the frequencies were within 1.6% and nine in ten within 7%, soft ones worst, but no intensity was compared with a measurement."}, "notes": ["Only a few kinds of bond are examined in naming a mode's motion, so it may also stretch others.", "The lines are at their harmonic, transverse frequencies, and a negative one is imaginary. Stability away from Γ wasn't calculated. Intensities are areas, averaged over directions and for a mole of the formula as it's written. A relative one has the largest as 100, and is null where symmetry forbids the line. Brackets give the direction of the field that is absorbed. Only the main shares of the kinetic energy are given.", "The values leave out spin–orbit coupling.", "The remaining notes are on the crystal's structure and ground state.", "The gap in r²SCAN is typically 20 to 30% too narrow, by our tests.", "With spin–orbit coupling a gap in r²SCAN is usually too narrow, so it needn't be nearer the real one than the gap without."], "values": {"infrared_active_lines": 9, "strongest_line_cm-1": null, "as_calculated_for_the_unstable_structure": {"strongest_line_cm-1": 1424, "its_intensity_km_per_mol": 2589, "total_intensity_km_per_mol": 4165, "highest_polar_longitudinal_frequency_cm-1": 1479, "lines": [{"frequency_cm-1": -98, "symmetry": "A2″ (∥ c)", "relative_intensity": 14, "raman_active": false, "kinetic_energy": "F 92%"}, {"frequency_cm-1": 50, "symmetry": "E′ (⊥ c)", "relative_intensity": 18, "raman_active": true, "kinetic_energy": "O 52%, Pb 26%", "motion": "shifts CO₃ groups"}, {"frequency_cm-1": 75, "symmetry": "E′ (⊥ c)", "relative_intensity": 2, "raman_active": true, "kinetic_energy": "Cs 59%, Pb 20%"}, {"frequency_cm-1": 81, "symmetry": "A2″ (∥ c)", "relative_intensity": 1, "raman_active": false, "kinetic_energy": "Pb 48%, Cs 47%"}, {"frequency_cm-1": 130, "symmetry": "E′ (⊥ c)", "relative_intensity": 11, "raman_active": true, "kinetic_energy": "F 85%"}, {"frequency_cm-1": 135, "symmetry": "A2′", "relative_intensity": null, "raman_active": false, "kinetic_energy": "O 100%", "motion": "turns CO₃ groups"}, {"frequency_cm-1": 137, "symmetry": "A2″ (∥ c)", "relative_intensity": 6, "raman_active": false, "kinetic_energy": "O 59%, Cs 20%, C 15%", "motion": "shifts CO₃ groups"}, {"frequency_cm-1": 142, "symmetry": "E″", "relative_intensity": null, "raman_active": true, "kinetic_energy": "O 100%", "motion": "turns CO₃ groups"}, {"frequency_cm-1": 683, "symmetry": "E′ (⊥ c)", "relative_intensity": 7, "raman_active": true, "kinetic_energy": "O 92%", "motion": "bends CO₃ groups"}, {"frequency_cm-1": 847, "symmetry": "A2″ (∥ c)", "relative_intensity": 0, "raman_active": false, "kinetic_energy": "C 79%, O 21%", "motion": "bends CO₃ groups"}, {"frequency_cm-1": 1071, "symmetry": "A1′", "relative_intensity": null, "raman_active": true, "kinetic_energy": "O 100%", "motion": "stretches C–O symmetrically"}, {"frequency_cm-1": 1424, "symmetry": "E′ (⊥ c)", "relative_intensity": 100, "raman_active": true, "kinetic_energy": "C 73%, O 27%", "motion": "stretches C–O antisymmetrically"}]}}, "structure": {"cell": {"a": 5.414, "c": 4.985}, "sites": [["Cs", "1a", 0, 0, 0], ["Pb", "1d", "1/3", "2/3", 0.5], ["C", "1f", "2/3", "1/3", 0.5], ["O", "3k", 0.8041, 0.1959, 0.5], ["F", "1c", "1/3", "2/3", 0]], "relaxed_in": "r²SCAN", "starting_structure": "a measured one from the Crystallography Open Database"}, "ground_state": {"method": "r²SCAN", "program": "dft", "energy_above_hull_meV_per_atom": 0, "magnetic_order": "none"}, "notes_on_the_results": {"notes": ["By symmetry, the optical modes are A1′ + E″, seen in Raman spectra alone; 4A2″, seen in infrared spectra alone; 5E′, seen in both Raman and infrared spectra; and A2′, seen in neither.", "No line or strength counts as a value, since the structure is unstable.", "The Born charges, as means over directions and each element's atoms, are 1.38 for Cs, 3.45 for Pb, 1.98 for C, −1.75 for O and −1.54 for F. A line's dipole needn't follow from the mean Born charges, since their principal values run from 0.08 to 2.92 for C, from −2.39 to −0.62 for O and from −2.97 to −0.83 for F.", "An imaginary frequency means that in r²SCAN the crystal would distort along that vibration. Moving the atoms along the vibration at 98i cm⁻¹ would lower the space group to P3m1."]}, "run_times": {"this_property": ["r²SCAN DFPT Γ-point phonons, permittivity and Born charges with their ground state (7 atoms, 5×5×5 k-mesh, further k-points of its own for the field's response): 50 s on 4 vCPUs (AMD EPYC)."]}}